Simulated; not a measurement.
{"formula": "CaZn3O4", "space_group": "Cm", "property": "point defect", "of": {"defect": "Li on Ca's site"}, "method": {"name": "HSE06 supercell at one k-point, with the atoms held where r²SCAN left them after a search in PBEsol, and corrected for its size", "program": "VASP 6.6.1, with our DFT code for the band gap and the permittivities, and pydefect 0.10.1 for the correction", "known_error": "Only two deep acceptors' levels were checked, which were 0.06 and 0.13 eV deeper than measured; it binds localised holes less deeply than our study in r²SCAN, by up to 2 eV in the widest gaps."}, "notes": ["Charges from +1 to −1 were calculated, in a supercell of 72 atoms whose images lie 10.1 Å apart. There, at one mean-value k-point, away from Γ, VASP relaxed twelve defect structures with PBEsol, and then, with r²SCAN, the best at each charge that the defect held. A relaxation stops, often at its first step in the second functional, once it is predicted to gain under 4 meV more in the first or 8 meV in the second, and that gain is counted. One that runs out of steps may have up to 50 meV left. The size correction (after Kumagai and Oba) uses a static permittivity of 8.8 to 9.5 by axis.", "This Li has no valence electron left to give once the defect's charge is −1, so at +1 the further holes are on the host's atoms. Only the nearest neighbours are listed, so longer bonds may be left out.", "The remaining notes are on the crystal's structure and ground state.", "The gap of an oxide of Zn, Cd, In or tetravalent Sn in r²SCAN is often half the real one."], "caution": "Some of these results are doubtful; see the notes after them.", "values": {"host_band_gap_eV": 3.02, "stable_charges": [1, 0, -1], "transition_levels": [{"charges": "+1/0", "above_valence_band_eV": 0.82, "below_conduction_band_eV": 2.2}, {"charges": "0/-1", "above_valence_band_eV": 0.9, "below_conduction_band_eV": 2.13}]}, "structure": {"cell": {"a": 12.103, "b": 3.374, "c": 5.784, "beta": 117.89}, "sites": [["Ca", "2a", 0, 0, 0], ["Zn", "2a", 0.2402, 0, 0.8913], ["Zn", "2a", 0.5006, 0, 0.4877], ["Zn", "2a", 0.7557, 0, 0.4133], ["O", "2a", 0.0552, 0, 0.6887], ["O", "2a", 0.3087, 0, 0.2922], ["O", "2a", 0.5742, 0, 0.2545], ["O", "2a", 0.7935, 0, 0.7895]], "relaxed_in": "r²SCAN", "starting_structure": "a calculated one from the Alexandria database"}, "ground_state": {"method": "r²SCAN", "program": "our DFT code", "energy_above_hull_meV_per_atom": 100, "magnetic_order": "none"}, "notes_on_the_results": {"notes": ["VASP then ran HSE06 on three of the defect's structures and on the perfect cell, with the atoms held. Those are the states that were stable in r²SCAN or might become so, and the hybrid hasn't tested any other charge. The valence-band top is the perfect cell's highest level, moved by r²SCAN's step from its k-point to the true top, and the gap of 3.0 eV is HSE06's by our DFT code.", "As the Fermi level rises through the gap, the defect's charge goes from +1 to 0, then −1. (+1/0) lies 0.82 eV above the valence-band top and 2.20 eV below the conduction-band bottom. (0/−1) lies 0.90 eV above the valence-band top and 2.13 eV below the conduction-band bottom.", "Counting from the valence-band top, the study from r²SCAN's energies, in the same gap, has (+1/0) unsettled at 0.44 eV; (0/−1) at 1.23 eV. That study's energy at a charge of 0 isn't plain r²SCAN's, whose self-interaction tends to spread a carrier. The trapped hole's energy is taken from its orbital, as calculated in the same structure without that carrier.", "At a charge of −1, it has 4 O at 1.94 to 2.04 Å, where Ca had 4 O at 2.14 to 2.21 Å. At a charge of 0, with one unpaired electron and 90% of the atoms' spin on two O, it has 4 O at 1.93 to 1.95 Å, where Ca had 4 O at 2.14 to 2.21 Å. At a charge of +1, it has 4 O at 1.85 to 1.94 Å, where Ca had 4 O at 2.14 to 2.21 Å, and lies 0.4 Å off the site, and 2 O atoms have moved 0.9 Å towards the defect's site, and two O have formed a bond of 1.53 Å.", "At a charge of +1, HSE06 leaves a force of 0.9 eV/Å, net of any in the perfect cell, on an atom, so that state might gain up to some tenths of an eV by relaxing. With self-interaction taken out, the study in r²SCAN traps a hole 1.23 eV from the valence-band top, at a charge of 0. Methods can differ by half an eV or more on such a carrier, even on one structure.", "The charge 0 is stable by only 0.04 eV, which is within this method's error, so it may not be stable at all. HSE06 often makes so wide a gap too narrow, by a few tenths of an eV or, in the widest, by over 2 eV, so levels may lie further from one edge or both than is given, and one just inside the true gap may be missed.", "The remaining notes are on the crystal's structure and ground state.", "Learned potentials relaxed some other structures of this formula and put them higher, and DFT didn't calculate them, so one may still be lower."]}, "run_times": {"this_property": ["Our DFT code, r²SCAN single point (8 atoms, 96 k-points): 8 s on 4 vCPUs (AMD EPYC).", "Our DFT code, HSE06 single point with band energies (8 atoms, 108 k-points, bands at 1 k-point): 39 s on 16 vCPUs (AMD EPYC).", "Our DFT code, r²SCAN single point with band energies (8 atoms, 225 k-points, bands at 4 k-points): 11 s on 4 vCPUs (AMD EPYC).", "Our DFT code, r²SCAN DFPT Γ-point phonons, permittivity and Born charges with their ground state (8 atoms, 135 k-points, further k-points of its own for the field's response): 37 s on 16 vCPUs (AMD EPYC).", "pydefect, finite-size charge corrections, 19 runs: 2 to 3 s each on 4 vCPUs (Intel Xeon), summing to 40 s.", "Its runs, timed or not, include those on the perfect crystal, and the semilocal search for the defect's structures."]}}